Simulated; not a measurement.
{"formula": "Ti2IrB2", "space_group": "P4/mbm", "property": "relaxed structure and formation energy", "method": {"name": "r²SCAN", "program": "dft", "known_error": "On alloys and other crystals with few anions or none in our tests, it missed measured formation enthalpies by 0.05 eV per atom and volumes by 1.5% on average. Its competing phases and elements may have used any of our builds. Put on one zero, their energies agreed within 0.13 meV per atom in nine of ten, but about one magnetic run in fifty ended in another state."}, "notes": ["A learned potential took the relaxation's first steps, and DFT finished it. No distortion of lower symmetry was looked for, except any that an order of spins or orbitals brings, so the crystal may be unstable against one.", "The values with spin–orbit coupling rest on a further run, with no atom moved. All the others leave it out.", "The hull is built from a list of measured and predicted phases of these elements, in the same method. Most of those were relaxed by a learned potential and then loosely by DFT, which in a few left the potential's cell as it was.", "In our tests the cohesive energies of 22 transition metals missed by 0.4 eV per atom on average, and a compound carries its elements' errors in proportion.", "The states at the Fermi level are averaged over about 0.1 eV.", "The formation energy is relative to ω-Ti (lower in r²SCAN than its usual form), fcc Ir and α-rhombohedral B.", "Our list of phases has no other structure of this formula, so none was compared."], "structure": {"cell": {"a": 5.721, "c": 3.382}, "sites": [["Ti", "4g", 0.1746, 0.6746, 0], ["Ir", "2b", 0, 0, 0.5], ["B", "4h", 0.3874, 0.8874, 0.5]], "relaxed_in": "r²SCAN", "before_relaxation": {"source": "a calculated one from the Alexandria database", "space_group": "P4/mbm", "cell": {"a": 5.745, "c": 3.396}, "sites": [["Ti", "4g", 0.1747, 0.6747, 0], ["Ir", "2b", 0, 0, 0.5], ["B", "4h", 0.3878, 0.8878, 0.5]]}}, "values": {"formation_energy_eV_per_atom": -1.024, "energy_above_hull_meV_per_atom": 28, "cohesive_energy_eV_per_atom": 6.8, "band_gap_eV": 0.0, "states_at_fermi_level_per_eV_per_atom": 0.42, "unenhanced_sommerfeld_coefficient_mJ_per_K2_per_mol_of_atoms": 1.0, "density_g_per_cm3": 9.29, "volume_Å3_per_atom": 11.07, "magnetic_order": "none", "formation_energy_with_spin_orbit_eV_per_atom": -1.025, "band_gap_with_spin_orbit_eV": 0.0, "states_at_fermi_level_with_spin_orbit_per_eV_per_atom": 0.43, "dimensions_of_bonding": 3, "is_polar": false, "nearest_neighbours_Å": {"B–B": 1.82, "Ir–B": 2.31, "Ti–B": 2.38}, "neighbours": {"Ti": "6 B (4 at 2.38 and 2 at 2.41 Å), 4 Ir at 2.71 Å and 7 Ti (1 at 2.83, 4 at 2.99 and 2 at 3.38 Å)", "Ir": "4 B at 2.31 Å and 8 Ti at 2.71 Å", "B": "1 B at 1.82 Å, 2 Ir at 2.31 Å and 6 Ti (4 at 2.38 and 2 at 2.41 Å)"}, "shortest_distances_of_other_pairs_Å": {"Ir–Ir": 3.38}, "lowest_mixture_of_other_formulas": [{"formula": "TiB2", "space_group": "P6/mmm", "share_of_atoms": 0.6, "formation_energy_eV_per_atom": -1.115, "structure_is_from": "the Materials Project"}, {"formula": "TiIr", "space_group": "Cmmm", "share_of_atoms": 0.4, "formation_energy_eV_per_atom": -0.957, "structure_is_from": "OQMD"}], "energy_above_that_mixture_meV_per_atom": 28}, "notes_on_the_results": {"notes": ["The relaxed crystal is itself among the listed phases, one from Alexandria.", "No lower state came from starting with parallel spins."]}, "run_times": {"relaxation_and_ground_state": ["The learned potential PET-MAD, first guess at the structure, which DFT may not use (10 atoms): 10 s on 4 vCPUs (AMD EPYC).", "r²SCAN single point, 5 runs (10 atoms): from 8 s (300 k-points, light settings) to 12 s (720 k-points) on 4 vCPUs (AMD EPYC), summing to 47 s.", "r²SCAN relaxation (10 atoms, 350 k-points, 6 steps): 15 s on 4 vCPUs (AMD EPYC).", "r²SCAN relaxation (10 atoms, 720 k-points, 4 steps): 6 s on 16 vCPUs (AMD EPYC).", "r²SCAN single point with band energies (10 atoms, 384 k-points, bands at 190 k-points): 7 s on 16 vCPUs (AMD EPYC).", "r²SCAN single point with density of states (10 atoms, 225 k-points, 1,800-point k-mesh for the density of states): 11 s on 4 vCPUs (AMD EPYC).", "r²SCAN+SOC single point with density of states (10 atoms, 225 k-points, 1,800-point k-mesh for the density of states): 19 s on 16 vCPUs (AMD EPYC).", "Together these used 14 vCPU-minutes."]}}